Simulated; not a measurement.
{"material": "amorphous SiO₂/largely crystalline HfO₂ with an oxide layer of 75% Mo and 25% Pb", "family": "dipole layers between amorphous silica and largely crystalline hafnia", "design": {"dopant": "Mo", "codopant": "Pb", "share": 25}, "added_cations_1e14_per_cm2": {"Mo": 5.44, "Pb": 1.81}, "method": "Learned potentials made this structure. NEP89 quenched the two films, and PET-MAD relaxed them, and then, with every mass set to 25 u, melted the middle of the stack at 5000 K, held it at 3200 K for 4.5 ps, cooled it to 1400 K in 9 ps and then to 100 K, and relaxed it. r²SCAN at 500 eV (PAW, Γ point, dipole correction) then relaxed it for up to 12 steps, towards 0.12 eV/Å. Atoms tagged 0 stayed where the potentials put them, and those tagged 2 moved as one body. The undoped stacks' and crystalline oxides' values were calculated beforehand in the DFT code, with the same PAW files. A threshold shift is the vacuum step of a blank, which is the same stack with a layer of HfO₂, less this stack's.", "check_against_measurements": "This method missed its check: for six elements, differences between mean shifts were 0.32 V off, where 0.25 was allowed and predicting no change gives 0.44. That supports a large change's direction, and not its size. The other quantities are unchecked. No measured shift was compared for Mo. No measured shift was compared for Pb.", "limits": "There is no silicon channel, gate metal or fixed charge, and the layer was put at the interface by hand. The potentials have no explicit long-range electrostatics. PET-MAD's energies favour large dipoles more than r²SCAN's do, so it probably exaggerates differences between layers. The slab's free faces can set its gap. The melt's height is fixed by an assumed volume for each oxide, which the added thickness mostly repeats.", "note": "This is one small glass. Its step scatters from glass to glass by 0.6 to 1.2 V, depending on the layer, so only the mean of many is a prediction. A state's shares are as the DFT code divides it among the atoms, and another division would give other shares.", "zero_of_the_shifts": "The blank only adds HfO₂ to HfO₂, which should shift nothing, yet its vacuum step lies 0.26 ± 0.05 V from that of the stack with no layer, for an unknown cause. So the zero of these shifts is unsure by about that much, and those from the blank were mostly more negative than the measured ones.", "threshold_shift_of_all_cells_V": {"mean": -0.467, "standard_error": 0.072, "cells": 124, "mean_from_the_stack_with_no_layer": -0.209}, "r2SCAN": {"vacuum_step_hafnia_less_silica_eV": -1.453, "slab_gap_eV": 2.371, "highest_filled_state_shares": {"O": 0.95, "Si": 0.0, "Hf": 0.03, "Mo": 0.01, "Pb": 0.01}, "lowest_empty_state_shares": {"O": 0.35, "Si": 0.0, "Hf": 0.05, "Mo": 0.61, "Pb": 0.0}, "threshold_shift_V": 0.446, "largest_force_left_eV_per_angstrom": 0.139, "dopants": {"Mo": {"effective_coordination_number": 4.13, "oxygen_bond_angstrom": 1.801, "share_of_its_oxygens_on_Si": 0.12, "share_of_its_oxygens_on_Hf": 0.5}, "Pb": {"effective_coordination_number": 4.44, "oxygen_bond_angstrom": 2.463, "share_of_its_oxygens_on_Si": 0.08, "share_of_its_oxygens_on_Hf": 0.58}}, "Si_O_Si_bridges": 46, "oxygens_on_one_Si": 4, "O_O_bonds": 0}, "structure_from_the_learned_potentials": {"cell_angstrom": [10.5, 10.5, 31.0], "elements": "O Si O Si O O O O O O Si O Si O O O O Si O Si O O O Si O O Si O O O O Si Si Si O O Si O Si O O O O O O O Si Si Si O Si O Si Si O Si O O O O Si O Si Si O O O O O O Si O O Hf O O Hf Hf Hf Hf O Hf O O Hf O Hf Hf Hf Hf O Hf O O O Hf O O Hf Hf O O O O O O O O O O O Hf Hf O O O O O Hf O Hf Hf O Hf Hf O O O Hf O O O O O O O Hf O O O O O O O Mo Mo O O Mo O O O O O O Mo O Mo O O Mo O O Pb O O Pb O O O O O", "tags": "0111001110100100101001000110011000001110001100011101000001111011111110112112122221121222211112211221122221221212112122212112111222211211111212111111111111111111111111111111", "positions_angstrom": [[3.092, 1.121, 7.809], [0.801, 7.581, 11.995], [5.296, 6.444, 9.891], [5.592, 7.928, 10.513], [2.183, 6.984, 6.018], [3.866, 6.94, 8.058], [1.673, 2.156, 9.843], [10.412, 7.422, 10.637], [2.967, 0.729, 11.633], [9.058, 6.115, 8.727], [2.879, 9.718, 10.92], [5.565, 9.463, 7.65], [1.804, 0.98, 8.774], [0.675, 4.96, 10.04], [3.583, 2.873, 5.995], [0.832, 9.074, 6.656], [9.07, 1.654, 10.35], [8.568, 6.41, 7.217], [2.058, 10.057, 9.553], [7.041, 9.083, 8.212], [3.903, 4.361, 8.292], [10.306, 8.113, 13.148], [1.005, 6.893, 8.329], [4.42, 4.039, 6.778], [9.868, 6.897, 6.327], [6.28, 7.634, 11.94], [9.456, 1.394, 11.913], [9.535, 0.22, 5.648], [8.294, 2.97, 8.277], [0.532, 1.576, 12.184], [4.304, 8.955, 10.659], [8.001, 0.454, 6.181], [0.483, 0.132, 6.383], [3.167, 1.306, 6.204], [6.786, 10.088, 5.443], [8.024, 4.979, 6.594], [1.791, 4.963, 11.229], [6.298, 6.877, 14.436], [7.105, 5.502, 14.713], [7.524, 7.674, 7.458], [7.779, 2.079, 6.002], [0.487, 0.898, 7.83], [6.8, 8.755, 9.757], [6.907, 3.115, 10.917], [7.997, 10.326, 7.71], [5.934, 3.531, 6.984], [3.774, 6.914, 6.414], [7.922, 3.764, 12.124], [1.904, 1.981, 11.449], [1.993, 8.667, 11.791], [7.532, 3.424, 6.926], [8.152, 5.684, 15.922], [3.947, 5.738, 9.165], [5.308, 9.598, 6.054], [4.627, 8.132, 5.702], [0.841, 7.464, 6.805], [4.285, 0.281, 5.636], [7.63, 4.865, 13.262], [7.831, 8.81, 13.805], [9.13, 10.351, 12.216], [9.297, 9.333, 13.445], [4.343, 5.45, 5.95], [10.491, 6.313, 9.459], [6.42, 8.136, 13.449], [8.936, 4.222, 10.887], [1.356, 6.079, 12.337], [2.2, 3.531, 11.886], [3.065, 5.586, 10.47], [9.062, 0.474, 17.324], [1.712, 0.873, 5.571], [8.277, 3.013, 9.919], [8.604, 2.447, 12.844], [3.647, 3.052, 23.55], [6.449, 4.938, 20.119], [2.322, 6.287, 19.934], [8.847, 8.298, 25.505], [8.384, 6.721, 17.948], [10.144, 3.047, 25.133], [2.233, 8.3, 24.032], [4.896, 3.048, 25.135], [6.368, 10.048, 23.743], [1.018, 8.413, 20.048], [6.941, 7.955, 18.063], [8.896, 6.547, 23.547], [9.008, 10.041, 21.42], [8.847, 1.3, 25.505], [10.144, 6.547, 25.133], [10.145, 10.047, 25.134], [7.481, 1.298, 24.029], [3.816, 9.877, 21.391], [5.052, 1.041, 21.172], [3.91, 3.108, 21.442], [2.583, 3.162, 19.912], [8.896, 10.046, 23.548], [3.598, 8.3, 25.508], [3.235, 9.873, 18.049], [10.261, 8.421, 21.768], [3.598, 4.804, 25.509], [2.232, 4.801, 24.033], [3.777, 6.47, 21.43], [2.952, 7.435, 14.668], [0.788, 4.798, 25.555], [3.598, 1.301, 25.507], [8.848, 4.799, 25.506], [1.119, 6.55, 23.744], [2.432, 8.267, 21.748], [8.898, 3.048, 23.547], [6.041, 8.297, 25.553], [10.189, 1.183, 21.812], [6.369, 3.047, 23.744], [5.92, 1.023, 18.384], [4.895, 10.047, 25.134], [1.113, 1.356, 20.375], [7.695, 8.368, 21.859], [6.04, 1.297, 25.556], [4.998, 8.216, 21.64], [1.118, 3.048, 23.746], [1.119, 10.05, 23.745], [7.482, 4.798, 24.029], [7.664, 1.32, 21.925], [2.231, 1.299, 24.033], [9.114, 6.796, 21.41], [9.835, 7.426, 19.415], [7.481, 8.298, 24.03], [6.331, 8.288, 19.993], [7.442, 4.855, 18.343], [4.66, 9.384, 19.431], [3.647, 10.049, 23.549], [4.895, 6.547, 25.133], [6.368, 6.547, 23.742], [3.647, 6.551, 23.549], [7.912, 4.686, 21.701], [3.287, 1.354, 17.832], [0.79, 8.298, 25.557], [5.052, 4.862, 21.709], [2.562, 1.351, 21.9], [8.953, 2.87, 21.51], [2.57, 4.712, 21.922], [0.252, 5.658, 21.284], [0.79, 1.297, 25.557], [1.743, 2.837, 15.94], [6.04, 4.797, 25.555], [10.399, 10.153, 19.86], [2.353, 10.216, 19.97], [1.147, 4.753, 19.954], [5.362, 3.008, 15.98], [7.612, 6.637, 20.073], [6.919, 2.393, 16.474], [3.654, 8.99, 14.738], [4.218, 9.155, 16.472], [0.783, 2.142, 18.416], [9.872, 10.162, 14.728], [5.826, 4.504, 15.025], [2.168, 8.189, 18.341], [2.014, 4.669, 17.996], [6.489, 1.351, 19.914], [1.247, 10.186, 17.006], [2.242, 2.845, 17.549], [5.562, 3.1, 20.049], [4.239, 3.62, 17.26], [10.084, 9.857, 16.541], [7.378, 10.128, 20.046], [8.053, 2.424, 19.665], [3.527, 6.405, 17.697], [5.064, 6.436, 19.698], [4.614, 1.855, 15.001], [8.845, 3.272, 17.356], [9.582, 8.185, 16.86], [10.268, 4.919, 18.886], [5.201, 9.184, 13.694], [2.474, 10.133, 14.351], [0.285, 3.241, 20.805]]}, "structure_after_r2SCAN": {"cell_angstrom": [10.5, 10.5, 31.0], "elements": "O Si O Si O O O O O O Si O Si O O O O Si O Si O O O Si O O Si O O O O Si Si Si O O Si O Si O O O O O O O Si Si Si O Si O Si Si O Si O O O O Si O Si Si O O O O O O Si O O Hf O O Hf Hf Hf Hf O Hf O O Hf O Hf Hf Hf Hf O Hf O O O Hf O O Hf Hf O O O O O O O O O O O Hf Hf O O O O O Hf O Hf Hf O Hf Hf O O O Hf O O O O O O O Hf O O O O O O O Mo Mo O O Mo O O O O O O Mo O Mo O O Mo O O Pb O O Pb O O O O O", "tags": "0111001110100100101001000110011000001110001100011101000001111011111110112112122221121222211112211221122221221212112122212112111222211211111212111111111111111111111111111111", "positions_angstrom": [[3.092, 1.121, 7.809], [0.781, 7.528, 11.986], [5.297, 6.418, 9.873], [5.544, 7.913, 10.495], [2.183, 6.984, 6.018], [3.866, 6.94, 8.058], [1.668, 2.142, 9.854], [10.387, 7.401, 10.632], [2.929, 0.679, 11.643], [9.058, 6.115, 8.727], [2.836, 9.687, 10.907], [5.565, 9.463, 7.65], [1.804, 0.98, 8.774], [0.63, 4.925, 10.032], [3.583, 2.873, 5.995], [0.832, 9.074, 6.656], [9.074, 1.518, 10.333], [8.568, 6.41, 7.217], [2.024, 10.047, 9.543], [7.041, 9.083, 8.212], [3.903, 4.361, 8.292], [10.298, 8.001, 13.175], [1.005, 6.893, 8.329], [4.42, 4.039, 6.778], [9.868, 6.897, 6.327], [6.076, 7.578, 11.971], [9.436, 1.248, 11.908], [9.535, 0.22, 5.648], [8.294, 2.97, 8.277], [0.501, 1.508, 12.174], [4.255, 8.934, 10.61], [8.001, 0.454, 6.181], [0.483, 0.132, 6.383], [3.167, 1.306, 6.204], [6.786, 10.088, 5.443], [8.024, 4.979, 6.594], [1.766, 4.918, 11.207], [6.167, 6.591, 14.421], [6.719, 5.101, 14.69], [7.524, 7.674, 7.458], [7.779, 2.079, 6.002], [0.487, 0.898, 7.83], [6.776, 8.73, 9.762], [6.86, 2.892, 10.841], [7.997, 10.326, 7.71], [5.934, 3.531, 6.984], [3.774, 6.914, 6.414], [7.793, 3.531, 12.099], [1.879, 1.94, 11.461], [1.96, 8.624, 11.776], [7.532, 3.424, 6.926], [7.67, 5.072, 15.987], [3.947, 5.738, 9.165], [5.308, 9.598, 6.054], [4.627, 8.132, 5.702], [0.841, 7.464, 6.805], [4.285, 0.281, 5.636], [7.313, 4.524, 13.259], [7.75, 8.516, 13.725], [9.13, 10.216, 12.29], [9.199, 9.136, 13.472], [4.343, 5.45, 5.95], [10.488, 6.3, 9.449], [6.291, 7.908, 13.508], [8.857, 4.075, 10.936], [1.322, 6.025, 12.309], [2.166, 3.494, 11.892], [3.036, 5.557, 10.448], [8.311, -0.195, 17.422], [1.712, 0.873, 5.571], [8.267, 2.879, 9.906], [8.521, 2.25, 12.824], [2.85, 2.23, 23.54], [5.681, 4.117, 20.102], [1.44, 5.477, 19.995], [8.05, 7.476, 25.495], [7.682, 5.966, 17.951], [9.347, 2.225, 25.123], [1.436, 7.478, 24.022], [4.099, 2.226, 25.124], [5.571, 9.226, 23.733], [0.295, 7.608, 20.005], [6.21, 7.164, 18.099], [8.1, 5.725, 23.537], [8.258, 9.233, 21.421], [8.05, 0.478, 25.495], [9.347, 5.725, 25.123], [9.348, 9.225, 25.124], [6.684, 0.476, 24.019], [3.053, 9.084, 21.385], [4.281, 0.268, 21.188], [3.138, 2.295, 21.442], [1.791, 2.313, 19.939], [8.099, 9.224, 23.538], [2.801, 7.479, 25.498], [2.561, 9.081, 18.052], [9.513, 7.593, 21.74], [2.801, 3.982, 25.499], [1.435, 3.979, 24.023], [2.984, 5.656, 21.418], [2.97, 6.903, 14.313], [-0.009, 3.976, 25.545], [2.801, 0.479, 25.497], [8.051, 3.977, 25.496], [0.322, 5.728, 23.734], [1.658, 7.481, 21.718], [8.101, 2.226, 23.536], [5.244, 7.475, 25.543], [9.425, 0.395, 21.807], [5.572, 2.225, 23.734], [5.234, 0.261, 18.334], [4.098, 9.225, 25.124], [0.345, 0.553, 20.347], [6.927, 7.576, 21.846], [5.243, 0.475, 25.546], [4.214, 7.386, 21.637], [0.322, 2.226, 23.736], [0.322, 9.228, 23.735], [6.685, 3.976, 24.019], [6.894, 0.519, 21.911], [1.434, 0.477, 24.023], [8.376, 5.966, 21.419], [9.109, 6.624, 19.392], [6.684, 7.476, 24.02], [5.595, 7.493, 20.018], [6.658, 4.098, 18.3], [3.967, 8.666, 19.483], [2.85, 9.227, 23.539], [4.098, 5.725, 25.123], [5.571, 5.725, 23.732], [2.85, 5.729, 23.539], [7.077, 3.842, 21.721], [2.65, 0.562, 17.659], [-0.007, 7.476, 25.547], [4.264, 4.069, 21.687], [1.765, 0.516, 21.889], [8.176, 2.073, 21.51], [1.781, 3.889, 21.919], [-0.632, 4.703, 21.223], [-0.007, 0.475, 25.547], [1.015, 2.065, 15.829], [5.243, 3.975, 25.545], [9.648, 9.351, 19.865], [1.625, 9.433, 19.918], [0.4, 3.906, 19.85], [4.728, 2.58, 15.552], [6.856, 5.81, 20.102], [6.126, 1.705, 16.152], [3.516, 8.423, 14.84], [3.728, 8.228, 16.653], [0.138, 1.348, 18.305], [9.562, 9.819, 14.908], [5.357, 4.218, 14.949], [1.58, 7.327, 18.378], [1.49, 3.828, 18.032], [5.714, 0.554, 19.902], [0.527, 9.366, 17.281], [1.57, 2.025, 17.414], [4.732, 2.302, 20.011], [3.514, 2.884, 16.828], [9.389, 9.224, 16.654], [6.631, 9.347, 20.046], [7.211, 1.692, 19.672], [2.948, 5.616, 17.602], [4.267, 5.624, 19.664], [4.037, 1.702, 14.289], [7.996, 2.467, 17.316], [8.799, 7.569, 16.831], [9.63, 4.162, 18.694], [5.13, 8.939, 14.008], [2.277, 9.554, 14.612], [-0.596, 2.389, 20.575]]}, "run_times": ["melt and quench of 2 cells with the learned potential PET-MAD, 64 runs (172 atoms): 2,298 to 9,386 s each on 4 vCPUs (AMD EPYC, Intel Xeon).", "r²SCAN relaxation, 128 runs (172 atoms): 112 to 1,208 s each on 16 vCPUs (AMD EPYC, Intel Xeon).", "HSE06 single point, 4 runs (172 atoms): 526 to 946 s each on 16 vCPUs (AMD EPYC, Intel Xeon)."]}